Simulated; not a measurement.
{"formula": "Y3Pd4P4", "space_group": "Immm", "property": "electric field gradients and quadrupole couplings", "method": {"name": "r²SCAN", "program": "dft", "known_error": "In our tests on 74 crystals, 83 quadrupole couplings of various elements lay typically 10% from the measured ones, and within 25% four times in five, though small ones can be far off."}, "notes": ["The gradients are for atoms at rest. Vzz is the tensor's principal value of largest size. A site's number counts its element's sites in the structure's order."], "caution": "Some of these results are doubtful; see the notes after them.", "structure": {"cell": {"a": 3.979, "b": 7.109, "c": 13.507}, "sites": [["Y", "2a", 0, 0, 0], ["Y", "4j", 0.5, 0, 0.3773], ["Pd", "8l", 0, 0.3023, 0.3266], ["P", "4h", 0, 0.2079, 0.5], ["P", "4i", 0, 0, 0.2193]], "relaxed_in": "r²SCAN", "starting_structure": "a calculated one from the Alexandria database"}, "values": {"sites": {"Y1": {"Vzz_1e21_V_per_m2": 0.96, "asymmetry": 0.12}, "Y2": {"Vzz_1e21_V_per_m2": 2.13, "asymmetry": 0.88}, "Pd": {"Vzz_1e21_V_per_m2": null}, "P1": {"Vzz_1e21_V_per_m2": -3.13, "asymmetry": 0.57, "Vzz_axis": "along a"}, "P2": {"Vzz_1e21_V_per_m2": 5.2, "asymmetry": 0.83, "Vzz_axis": "along b"}}}, "ground_state": {"method": "r²SCAN", "program": "dft", "energy_above_hull_meV_per_atom": 67, "magnetic_order": "none"}, "notes_on_the_results": {"notes": ["In 10²¹ V/m², Vzz comes out as −3.63 (asymmetry 0.35) at Pd. That isn't given as a value, since it's what is left of large parts that cancel, on which our codes have disagreed.", "By Löwdin's projections, P1's p orbital along the axis of Vzz holds 1.37 electrons, and the two across it 1.27 each on average; P2's p orbital along the axis of Vzz holds 1.19 electrons, and the two across it 1.32 each on average. These counts move charge from anions to cations, so they compare only between sites with like neighbours, and to about 0.03 electron. In our tests an imbalance of under 0.2 electron followed the gradient poorly.", "At Y1 and Y2, a coarser mesh of k-points may change the gradient by up to a quarter, or by 0.04 × 10²¹ V/m² where it is small.", "Where the asymmetry is near 1, Vzz's sign and axis say little."]}, "run_times": {"this_property": ["r²SCAN single point with electric field gradients (11 atoms, 1,024 k-points): 10 s on 16 vCPUs (AMD EPYC).", "r²SCAN single point with electric field gradients (11 atoms, 480 k-points): 22 s on 4 vCPUs (AMD EPYC).", "r²SCAN single point (11 atoms, 480 k-points): 29 s on 4 vCPUs (AMD EPYC).", "Together these used 6.1 vCPU-minutes."]}}